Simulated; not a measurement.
{"formula": "KLiMgCl4", "space_group": "P2_1/m", "property": "spin–orbit splittings at the band edges", "method": {"name": "r²SCAN with spin–orbit coupling", "program": "dft", "known_error": "In our tests on 11 semiconductors with no atom heavier than tellurium, r²SCAN's split-off energies were typically 5% under the measured ones (in Carrier and Wei, arXiv:cond-mat/0403409), while its gaps are usually too narrow, and its spin splittings have had only one test against measurement (Sakano et al., arXiv:1205.3005)."}, "notes": ["The bands, and so the gap, were made self-consistent with spin–orbit coupling, with no atom moved.", "The crystal has an inversion, which with time reversal keeps every level twofold, so no band's spins are split.", "Coordinates of k are in the reciprocal axes of the conventional cell.", "The remaining notes are on the crystal's structure and ground state.", "The gap of a halide in r²SCAN+rVV10 is typically 25 to 35% too narrow, by our tests."], "values": {"r²SCAN_gap_without_the_coupling_eV": 5.68, "r²SCAN_gap_with_the_coupling_eV": 5.68, "valence_top_at": "zone-boundary point k = (0, 0, 0.5)", "conduction_bottom_at": "Γ", "valence_spin_splitting_meV": 0, "valence_spin_splitting_coefficient_α_eV_Å": 0, "conduction_spin_splitting_meV": 0, "conduction_spin_splitting_coefficient_α_eV_Å": 0}, "structure": {"cell": {"a": 6.221, "b": 6.969, "c": 8.105, "beta": 101.42}, "sites": [["K", "2e", 0.2183, 0.25, 0.0719], ["Li", "2e", 0.3047, 0.25, 0.6603], ["Mg", "2e", 0.7997, 0.25, 0.6456], ["Cl", "2e", 0.4866, 0.25, 0.4332], ["Cl", "2e", 0.6214, 0.25, 0.8802], ["Cl", "4f", 0.0619, 0.0056, 0.7212]], "relaxed_in": "r²SCAN+rVV10", "starting_structure": "a calculated one from the Alexandria database"}, "ground_state": {"method": "r²SCAN+rVV10", "program": "dft", "energy_above_hull_meV_per_atom": 99, "magnetic_order": "none"}, "notes_on_the_results": {"notes": ["Without the coupling, neither edge is a threefold level that lies clear of the other bands, so no split-off energy is given."]}, "run_times": {"this_property": ["r²SCAN single point (14 atoms, 30 k-points): 5 s on 4 vCPUs (AMD EPYC).", "r²SCAN single point (14 atoms, 120 k-points): 7 s on 16 vCPUs (Intel Xeon).", "r²SCAN single point with band energies (14 atoms, 30 k-points, bands at 74 k-points): 4 s on 16 vCPUs (AMD EPYC).", "r²SCAN single point with band energies (14 atoms, 30 k-points, bands at 10 k-points): 6 s on 4 vCPUs (AMD EPYC).", "r²SCAN+SOC single point with band energies (14 atoms, 30 k-points, with a search for the band edges over many further k-points): 11 s on 16 vCPUs (Intel Xeon).", "Together these used 6.6 vCPU-minutes."]}}